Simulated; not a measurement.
{"formula": "CrAsO4", "space_group": "Pnma", "property": "core-level binding energy in X-ray photoemission", "of": {"line": "As 3d5/2"}, "method": {"name": "HSE06 without the valence electrons' spin–orbit coupling, with a core electron taken out of one atom in a supercell of 96 atoms, and the valence electrons relaxed (ΔSCF)", "program": "dft", "known_error": "In our tests without moments, this calculation in HSE06 put 15 measured lines of elements past Ti too low by 0.4 to 2.8 eV, so only differences between one element's crystals should be set against measurements."}, "notes": ["The spins were started in the crystal's ferromagnetic order, but without its U.", "Counted from the valence band's top, an energy tells as much of that top as of the atom's charge, and a spectrum that is counted from the Fermi level would lie higher.", "The energies are the calculation's own, with no measured line to set their scale. In the supercell, the DFT code's search for a lower state of the electrons was off. Satellites, vibrations and surfaces are left out.", "The remaining notes are on the crystal's structure and ground state.", "A real form can lie above another if it is made at high pressure or temperature. DFT can also misrank two forms, as r²SCAN puts rutile above anatase, and hcp Co above bcc.", "In our tests on oxides, the gap in r²SCAN with a U missed measured ones by 0.5 eV on average, and was about as often too wide as too narrow.", "r²SCAN+U can choose the wrong magnetic order, or give one to a crystal that really has none."], "caution": "The crystal's structure or ground state is in some doubt; see the notes after the results.", "values": {"binding_energy_from_the_valence_band_top_eV": 42.15, "counted_from": "the valence band's top"}, "structure": {"cell": {"a": 8.991, "b": 6.28, "c": 4.778}, "sites": [["Cr", "4a", 0, 0, 0], ["As", "4c", 0.1807, 0.25, 0.4775], ["O", "4c", 0.1144, 0.25, 0.8162], ["O", "4c", 0.3707, 0.25, 0.4125], ["O", "8d", 0.1253, 0.0246, 0.3267]], "relaxed_in": "r²SCAN+U (U = 1 eV on Cr)", "starting_structure": "a calculated one from the Materials Project"}, "ground_state": {"method": "r²SCAN+U", "program": "dft", "energy_above_hull_meV_per_atom": 19, "magnetic_order": "ferromagnetic", "kind_of_order_is_decided_in_this_method": false}, "notes_on_the_results": {"notes": ["The same calculation in plain r²SCAN gives 44.22 eV. Part of that difference is the core's own, and alike in all of the element's crystals.", "The hole leaves the supercell charged. The DFT code adds 0.43 eV for its periodic images, with the electrons' permittivity of 4.5 to 4.8 that it gives in PBEsol+U.", "The remaining notes are on the crystal's structure and ground state.", "The crystal lies 19 meV per atom above another structure of this formula, one from our own calculations in space group Pbcn.", "The magnetic order is undecided, since the lowest states are too close to rank with confidence.", "The gap depends on the order: in r²SCAN+U and on the same k-points, another state, with opposed spins and no net moment, has a gap that is 0.28 eV wider."]}, "run_times": {"this_property": ["HSE06 single point (24 atoms, 16 k-points, spin-polarised): 43 s on 16 vCPUs (AMD EPYC).", "PBEsol+U DFPT permittivity and Born charges with their ground state (24 atoms, 72 k-points, further k-points of its own for the field's response, spin-polarised): 55 s on 16 vCPUs (AMD EPYC).", "pydefect, image-charge correction: 2 s on 4 vCPUs (AMD EPYC).", "HSE06 ΔSCF core-level binding energy from a ground state and a core-hole run (96 atoms, 4 k-points, spin-polarised): 31 min on 32 vCPUs (AMD EPYC).", "r²SCAN+U single point (24 atoms, 16 k-points, spin-polarised): 14 s on 4 vCPUs (AMD EPYC).", "r²SCAN single point (24 atoms, 16 k-points, spin-polarised): 14 s on 4 vCPUs (AMD EPYC).", "r²SCAN ΔSCF core-level binding energy from a ground state and a core-hole run (96 atoms, 4 k-points, spin-polarised): 2.3 min on 16 vCPUs (AMD EPYC).", "Together these used 18 vCPU-hours."]}}